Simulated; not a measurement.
{"formula": "LiPrO2", "space_group": "P2_1/c", "property": "point defect", "of": {"defect": "Pr vacancy"}, "method": {"name": "r²SCAN supercell at one k-point, searched from several starting structures in PBEsol, corrected for its size, and set against HSE06's band edges", "program": "VASP 6.6.1, with our DFT code for the band edges and the permittivity, and pydefect 0.10.1 for the correction", "known_error": "This sort of defect wasn't checked systematically, but donors' levels deeper than 0.1 eV were 0.4 eV from measured ones on average, and anion vacancies' 0.6 eV, and localised holes were up to 0.8 eV too deep; formation energies were 0.5 eV off for Schottky and Frenkel pairs, nearly all in halides, and a like calculation of neutral oxygen vacancies was 0.8 eV off."}, "notes": ["Charges from +1 to −3 were calculated, in a supercell of 64 atoms whose images lie 9.5 Å apart. There, at one mean-value k-point, away from Γ, VASP relaxed 44 defect structures with PBEsol, and then, with r²SCAN, the best at each charge that the defect held. A relaxation stops, often at its first step in the second functional, once it is predicted to gain under 4 meV more in the first or 8 meV in the second, and that gain is counted. One that runs out of steps may have up to 50 meV left. The size correction (after Kumagai and Oba) uses a static permittivity of 15.1 to 19.5 by axis.", "Aligned by the mean electrostatic potential, HSE06's valence-band top lies 0.74 eV below r²SCAN's, and its conduction-band bottom 0.22 eV above r²SCAN's, whose gap is 3.99 eV with the supercell's settings. The 4f electrons of Pr are held in the core, so any band edge, level or trapping that they would bring is left out. Unless it is said below, a deep level stays put while those edges move, so its depth changes by that edge's shift.", "The competing phases have Pr only as trivalent, so a real phase with another valence could raise the defect's least cost.", "At a charge of −1 or above, the vacancy's holes can bond the anions around it in many ways. So further starting structures brought those anions together, or moved one towards the empty site. The most promising new structures, if any, were also relaxed in r²SCAN, and count where it finds them clearly lower. A still lower one isn't ruled out. A real Pr ion may take a hole itself, and turn tetravalent, so a state or level that has holes on other atoms may not be real.", "The remaining notes are on the crystal's structure and ground state.", "Pr is calculated as trivalent, with its 4f electrons held in the core, so their moment and levels are left out. Its PAW file is pslibrary's, regenerated with an added f projector that was set by agreement with VASP.", "Pr's filled 4f level can really lie above the anions' bands, and narrow the gap greatly.", "The gap in r²SCAN is usually too narrow, unless a real 4f level lies inside it."], "caution": "Some of these results are doubtful; see the notes after them.", "values": {"host_band_gap_eV": 4.96, "stable_charges": [1, -2, -3], "further_charges_may_be_stable": true, "transition_levels": [{"charges": "+1/-2", "above_valence_band_eV": null, "below_conduction_band_eV": null}, {"charges": "-2/-3", "above_valence_band_eV": 1.5, "below_conduction_band_eV": 3.46, "kind": "hole localised at the defect"}], "formation_energy_with_fermi_level_at_valence_band_top_eV": {"+1": 4.02, "0": 5.06, "-1": 5.76, "-2": 6.5, "-3": 8.0}, "formation_energy_with_fermi_level_in_mid_gap_eV": 0.56, "growth_for_these_energies": {"favours_the_defect": "most", "chemical_potentials_from_elements_at_0_K_eV": {"Pr": -7.25}, "in_equilibrium_with": ["O₂ gas at 1000 K and 1 bar", "solid Li₂O from the Materials Project"]}, "opposite_growth": {"chemical_potentials_from_elements_at_0_K_eV": {"Pr": -0.05}, "in_equilibrium_with": ["solid Li₂O from the Materials Project", "solid LiPr₂O₃ from Alexandria"], "adds_to_formation_energy_eV": 7.2}, "unpaired_electrons_outside_4f_shells": {"+1": 0, "-2": 1, "-3": 0}, "capture_of_a_carrier": {"charge_before": -2, "captures": "electron", "zero_phonon_line_eV": 3.46, "relaxation_energy_eV": 1.27, "mean_phonon_energy_meV": 42, "huang_rhys_factor": 29.9, "classical_barrier_to_nonradiative_capture_eV": 0.94, "emission_peak_if_radiative_eV": 2.19, "emission_width_at_300_K_eV": 0.67}}, "structure": {"cell": {"a": 5.813, "b": 6.146, "c": 5.827, "beta": 102.26}, "sites": [["Li", "4e", 0.1638, 0.1418, 0.1888], ["Pr", "4e", 0.2989, 0.57, 0.1984], ["O", "4e", 0.0733, 0.6305, 0.7961], ["O", "4e", 0.4084, 0.2386, 0.9838]], "relaxed_in": "r²SCAN", "starting_structure": "a calculated one from the Materials Project"}, "ground_state": {"method": "r²SCAN", "program": "our DFT code", "energy_above_hull_meV_per_atom": 0, "magnetic_order_without_4f_moments": "none"}, "notes_on_the_results": {"notes": ["The level (+1/−2) isn't settled, since if the localised hole comes out too deep, it comes out too near the valence band. The crossing (+1/−3) doesn't depend on that, and lies 1.00 eV above the valence-band top. At the level (−2/−3) the hole is localised on a single O (one with 2 Li and 3 Pr neighbours). Its energy is taken from the orbital that it empties, in the distorted cell with that orbital filled, since r²SCAN would spread it out, and moves with the valence-band top from r²SCAN to HSE06.", "At a charge of −3, one Li atom nearby moves 1.0 Å towards the site, and then has 3 O at 1.88 to 1.95 Å, while one other Li atom moves 0.5 Å towards the site. At a charge of +1, one O atom nearby moves 2.3 Å, into the empty site, and then has 2 O at 1.46 to 1.50 Å. At a charge of −2 the defect has the localised hole. 78% of its orbital is on one O. The O's 2 bonds to Li, of 1.95 to 2.04 Å, change by between −0.02 and +0.79 Å, and its 3 bonds to Pr, of 2.40 to 2.49 Å, lengthen by between 0.08 and 0.17 Å. The O moves 0.30 Å relative to those neighbours.", "At a charge of −1 it or the atoms near it can rearrange, but the best such structure that was found misses being stable by 0.09 eV where it comes nearest: one Li atom nearby moves 1.9 Å towards the site, and then has 3 O at 1.87 to 2.04 Å, and two O have formed a bond of 1.51 Å.", "At a charge of −2 the defect can capture an electron from the conduction-band bottom, which frees 3.46 eV. The atoms then move, by 3.3 amu^½ Å in mass-weighted distance, and give 1.27 eV to phonons, so the emission peaks at 2.19 eV. Of that relaxation, 0.42 eV is the correction for the cell's size, mostly for the ions' polarisation beyond it. The motion and its forces are only those within the cell. By the forces that set off that motion, the phonons' mean energy is 42 meV, and so the Huang–Rhys factor is 30. That makes the band 0.55 eV wide at half its height in the cold, and 0.67 eV at 300 K. The two states' parabolas cross 0.94 eV up, which is the classical barrier to capture without light. Any error in HSE06's gap passes into these energies. Stiff modes rule the phonons' mean energy, so the Huang–Rhys factor is a lower bound. The electron is taken from its band's edge, though by this method it first traps itself in this crystal, by perhaps 0.24 eV, which would lower the zero-phonon line by as much. In our tests in GaN, this method's emission peaks were 0.15 to 0.9 eV too low.", "With the Fermi level at the conduction-band bottom, Li on Pr's site and a distant vacancy of Li together cost 0.7 eV less, so there this vacancy may turn into such a pair. By this method a hole also traps itself in the perfect crystal, by 0.27 eV, so no more than the rest of its depth binds it to the defect.", "These numbers aren't settled, and are only for information. Counted from the valence-band top, the runs put the level (+1/−2) at 0.83 eV.", "O₂ is taken as no richer than at 1000 K and 1 bar, and all else is at 0 K. With the Fermi level less than 2.29 eV below the conduction-band bottom its energy is below zero, so it would form until it had pushed the Fermi level back.", "The size correction reaches 1.8 eV, so the energy at a charge of −3 is less sure. Only the nearest neighbours are listed, so longer bonds may be left out. HSE06 often makes so wide a gap too narrow, by a few tenths of an eV or, in the widest, by over 2 eV, so levels may lie further from one edge or both than is given, and one just inside the true gap may be missed. The edges' error also passes into the formation energies of charged states, and of those with a shallow or localised carrier.", "The remaining notes are on the crystal's structure and ground state.", "Learned potentials relaxed some other structures of this formula and put them higher, and DFT didn't calculate them, so one may still be lower."]}, "run_times": {"this_property": ["Our DFT code, r²SCAN single point (16 atoms, 48 k-points): 10 s on 4 vCPUs (AMD EPYC).", "Our DFT code, HSE06 single point with band energies (16 atoms, 30 k-points, bands at 3 k-points): 73 s on 16 vCPUs (AMD EPYC).", "Our DFT code, r²SCAN single point with band energies (16 atoms, 90 k-points, bands at 4 k-points): 12 s on 4 vCPUs (AMD EPYC).", "Our DFT code, r²SCAN DFPT Γ-point phonons, permittivity and Born charges with their ground state (16 atoms, 48 k-points, 4×4×4 k-mesh for the field's response in a reduced basis, 128-point k-mesh for the sum of the electric susceptibility): 4.5 min on 16 vCPUs (AMD EPYC).", "pydefect, finite-size charge corrections, 56 runs: 1 to 5 s each on 4 vCPUs (AMD EPYC), summing to 2.9 min.", "Its runs, timed or not, include those on the perfect crystal, and any on an element, but not those behind its hull of competing phases."]}}